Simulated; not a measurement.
{"formula": "GeH2At2", "space_group": "C2/m", "property": "spin–orbit splittings at the band edges", "method": {"name": "r²SCAN with spin–orbit coupling", "program": "dft", "known_error": "In our tests on 11 semiconductors with no atom heavier than tellurium, r²SCAN's split-off energies were typically 5% under the measured ones (in Carrier and Wei, arXiv:cond-mat/0403409), while its gaps are usually too narrow, and its spin splittings have had only one test against measurement (Sakano et al., arXiv:1205.3005)."}, "notes": ["The bands, and so the gap, were made self-consistent with spin–orbit coupling, with no atom moved.", "The crystal has an inversion, which with time reversal keeps every level twofold, so no band's spins are split.", "Coordinates of k are in the reciprocal axes of the conventional cell.", "The remaining notes are on the crystal's structure and ground state.", "Nearly all the compounds of At from which the hull is built are copies of like elements' compounds, so a missing competing phase is likelier than usual.", "Spin–orbit coupling, left out unless a result names it, is strong in At. In our r²SCAN tests it raised four astatides' formation energies by 0.2 eV per At atom, lowered KAtF₄'s by as much, and narrowed the astatides' gaps by up to 0.9 eV.", "The gap in r²SCAN+rVV10 is typically 20 to 30% too narrow, by our tests.", "With spin–orbit coupling a gap in r²SCAN+rVV10 is usually too narrow, so it needn't be nearer the real one than the gap without."], "values": {"r²SCAN_gap_without_the_coupling_eV": 1.79, "r²SCAN_gap_with_the_coupling_eV": 1.3, "valence_top_at": "near k = (0.29, 0, 0.17)", "conduction_bottom_at": "Γ", "valence_spin_splitting_meV": 0, "valence_spin_splitting_coefficient_α_eV_Å": 0, "conduction_spin_splitting_meV": 0, "conduction_spin_splitting_coefficient_α_eV_Å": 0}, "structure": {"cell": {"a": 7.463, "b": 4.308, "c": 9.141, "beta": 89.99}, "sites": [["Ge", "2a", 0, 0, 0], ["H", "4i", 0.0032, 0, 0.4593], ["At", "4i", 0.3334, 0, 0.8012]], "relaxed_in": "r²SCAN+rVV10", "starting_structure": "a guess, made by putting other elements into another crystal's structure, with its cell estimated from like compounds, by learned potentials and a fit to DFT's volumes"}, "ground_state": {"method": "r²SCAN+rVV10", "program": "dft", "energy_above_hull_meV_per_atom": 25, "magnetic_order": "none"}, "notes_on_the_results": {"notes": ["Without the coupling, neither edge is a threefold level that lies clear of the other bands, so no split-off energy is given.", "The remaining notes are on the crystal's structure and ground state.", "The crystal's structure is within 0.1 Å of space group P-3m1."]}, "run_times": {"this_property": ["r²SCAN single point, 2 runs (5 atoms): 6 s (81 k-points) and 16 s (240 k-points) on 4 vCPUs (Intel Xeon).", "r²SCAN single point with band energies, 4 runs (5 atoms, 81 k-points): from 8 s (bands at 11 k-points) to 18 s (bands at 126 k-points) on 4 vCPUs (Intel Xeon), summing to 47 s.", "r²SCAN+SOC single point with band energies (5 atoms, 81 k-points, with a search for the band edges over many further k-points): 76 s on 16 vCPUs (Intel Xeon).", "Together these used 25 vCPU-minutes."]}}